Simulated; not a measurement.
{"formula": "Mo", "space_group": "Im-3m", "property": "a first look at the mean thermal expansion and, from orthorhombic up, each axis's", "method": {"name": "quasi-harmonic phonons in a learned potential, starting from the crystal as relaxed in r²SCAN", "program": "the learned potential PET-OMat", "settings": {"potential": "PET-OMat"}, "run_in": "PET-OMat", "by_quantity": ["bulk modulus: PET-OMat, Reuss's bound at 300 K, on a structure that the potential relaxed and DFT didn't", "Grüneisen parameter, linear thermal expansion: PET-OMat, quasi-harmonic to first order, on a structure that the potential relaxed and DFT didn't, at 300 K", "heat capacity: PET-OMat, quasi-harmonic to first order, at constant pressure, on a structure that the potential relaxed and DFT didn't, at 300 K", "mean linear thermal expansion: PET-OMat, quasi-harmonic to first order, on a structure that the potential relaxed and DFT didn't"], "in_general": "The potential, not DFT, relaxes the crystal, whose phonons are calculated with it pulled and pushed. Grüneisen's relation gives the expansion, at the volume of 0 K. A potential's phonons can change erratically with strain. Which axis expands most is often wrong. The potential gives the forces and stresses. Our own scripts relax the crystal and take its compliance and force constants by finite differences, phonopy interpolates those, and the scripts sum over the modes.", "caveats": ["This first-order formula was chosen here over the full quasi-harmonic one because it matched measured expansions better, and this crystal may have been among those compared."]}, "notes": ["Thermal expansion, quasi-harmonic to first order, in the learned potential PET-OMat, which learned PBE. The potential itself relaxed the crystal, to 15.79 Å³ per atom, and every value here is for that structure, which DFT didn't relax. The phonons are on a dense mesh, with the crystal pulled and pushed a little. It leaves out electrons, spins, defects, melting and other changes of phase, and any anharmonicity beyond the modes' shift with strain."], "structure": {"cell": {"a": 3.151}, "sites": [["Mo", "2a", 0, 0, 0]], "relaxed_in": "r²SCAN", "starting_structure": "a measured one from the Crystallography Open Database"}, "values": {"mean_linear_thermal_expansion_at_300_K_by_a_learned_potential_in_10⁻⁶/K": 6.1, "mean_linear_thermal_expansion_from_300_to_1000_K_by_a_learned_potential_in_10⁻⁶/K": 6.4, "mean_Grüneisen_parameter_at_300_K_by_a_learned_potential": 1.82, "thermal_pressure_coefficient_at_300_K_by_a_learned_potential_in_MPa/K": 4.47, "Reuss_bulk_modulus_at_300_K_by_a_learned_potential_in_GPa": "241.4 (and 247.6 at 0 K without vibrations)", "heat_capacity_at_constant_pressure_at_300_K_by_a_learned_potential_in_J/(K·mol_of_atoms)": 23.6, "thermal_expansion_along_a_at_300_K_by_a_learned_potential_in_10⁻⁶/K": 6.1, "thermal_expansion_along_b_at_300_K_by_a_learned_potential_in_10⁻⁶/K": 6.1, "thermal_expansion_along_c_at_300_K_by_a_learned_potential_in_10⁻⁶/K": 6.1}, "notes_on_the_results": {"notes": ["At 300 K the mean linear coefficient is 6.1 × 10⁻⁶/K. The mean coefficient is 3.7 at 100 K, 5.6 at 200 K, 6.3 at 400 K, 6.3 at 500 K, 6.4 at 700 K, 6.5 at 1000 K and 6.5 at 1300 K, and averages 6.4 from 300 to 1000 K. The modes and the stiffness are kept as at 0 K, so a real crystal's coefficient usually rises further when hot.", "At 300 K the coefficient is the mean Grüneisen parameter, 1.82, times the heat capacity, 2.45 J/(K cm³), over three times the bulk modulus, 245.0 GPa by Reuss's bound, all at the volume that zero-point motion gives at 0 K. The first two multiply to the thermal pressure coefficient, by which the pressure rises at fixed volume: 4.47 MPa/K.", "The lowest third of the modes, at 136 cm⁻¹ on average, have a Grüneisen parameter of 1.75, and add 2.0 × 10⁻⁶/K to the mean coefficient. For the middle third (185 cm⁻¹) those are 1.63 and 1.8, and for the highest (227 cm⁻¹) 2.11 and 2.3.", "Zero-point motion changes the static crystal's volume by +0.26%, and warming to 300 K by a further +0.36%. That takes the bulk modulus from the static crystal's 247.6 GPa to 241.4. The heat capacity at 300 K is 23.3 J/(K·mol of atoms) at constant volume, and 23.6 at constant pressure."]}, "run_times": {"this_calculation": ["The learned potential PET-OMat, relaxation (1 atom): 8 s on 4 vCPUs (Intel Xeon).", "The learned potential PET-OMat, relaxation, and quasi-harmonic phonons in supercells (1-atom unit cell): 19 s on 4 vCPUs (Intel Xeon).", "Together these used 1.8 vCPU-minutes."]}}